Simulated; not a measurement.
{"formula": "ThSiSe", "space_group": "I4/mmm", "property": "electric field gradients and quadrupole couplings", "method": {"name": "r²SCAN", "program": "dft", "known_error": "In our tests on 74 crystals, 83 quadrupole couplings of various elements lay typically 10% from the measured ones, and within 25% four times in five, though small ones can be far off."}, "notes": ["The gradients are for atoms at rest. Vzz is the tensor's principal value of largest size. A coupling is the size of eQVzz/h, for the isotope's tabulated quadrupole moment Q (Stone, IAEA, INDC(NDS)-0833, 2021).", "Spin–orbit coupling is left out, which can move the gradients at and beside Th. In our tests it moved some heavy elements' by next to nothing, and Bi's in Bi₂Se₃ by over half.", "We haven't compared a gradient at Th with measurement, so the known error doesn't cover it.", "The remaining notes are on the crystal's structure and ground state.", "A real form can lie above another if it is made at high pressure or temperature. DFT can also misrank two forms, as r²SCAN puts rutile above anatase, and hcp Co above bcc."], "caution": "Some of these results are doubtful; see the notes after them.", "structure": {"cell": {"a": 4.002, "c": 17.745}, "sites": [["Th", "4e", 0, 0, 0.1302], ["Si", "4c", 0, 0.5, 0], ["Se", "4e", 0, 0, 0.3113]], "relaxed_in": "r²SCAN", "starting_structure": "a calculated one from the Materials Project"}, "values": {"sites": {"Th": {"Vzz_1e21_V_per_m2": 8.97, "asymmetry": 0.0, "Vzz_axis": "along c (towards a neighbouring Se)", "isotope": "229Th", "quadrupole_coupling_size_MHz": 674, "highest_NQR_line_MHz": 202}, "Si": {"Vzz_1e21_V_per_m2": -8.05, "asymmetry": 0.54}, "Se": {"Vzz_1e21_V_per_m2": -3.0, "asymmetry": 0.0}}}, "ground_state": {"method": "r²SCAN", "program": "dft", "energy_above_hull_meV_per_atom": 18, "magnetic_order": "none"}, "notes_on_the_results": {"notes": ["At Si and Se, a coarser mesh of k-points may change the gradient by up to a quarter, or by 0.04 × 10²¹ V/m² where it is small.", "The remaining notes are on the crystal's structure and ground state.", "The crystal lies 18 meV per atom above another structure of this formula, one from our own calculations in space group Imm2."]}, "run_times": {"this_property": ["r²SCAN single point with electric field gradients (6 atoms, 2,700 k-points): 10 s on 16 vCPUs (AMD EPYC).", "r²SCAN single point with electric field gradients (6 atoms, 1,600 k-points): 18 s on 4 vCPUs (AMD EPYC).", "Together these used 3.9 vCPU-minutes."]}}